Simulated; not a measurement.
{"formula": "LaY2Rh2", "space_group": "Cmcm", "property": "plasma frequency and Fermi velocity", "method": {"name": "r²SCAN", "program": "The DFT code and BoltzTraP2 26.3.1", "known_error": "In our tests on 28 metals, its plasma frequencies missed the measured ones by 13% in the median and were mostly too high, most of all in the magnets Fe and FeSn, at 1.7 and 2.6 times the measured."}, "notes": ["BoltzTraP2 interpolated the bands from 396 irreducible k-points. The sums over the Fermi surface are at 300 K, without spin–orbit coupling. The plasma frequency is Drude's, unscreened. All electrons are taken to have one mean free path λ, which isn't calculated. Correlations that make electrons heavier are left out."], "values": {"plasma_frequency_eV": 3.07, "rms_fermi_velocity_1e5_m_per_s": 3.64, "resistivity_times_mean_free_path_1e-16_ohm_m2": 20.8, "lowest_plasma_frequency_eV": 2.47, "highest_plasma_frequency_eV": 3.62, "resistivity_times_mean_free_path_along_best_axis_1e-16_ohm_m2": 15.8, "resistivity_times_mean_free_path_along_worst_axis_1e-16_ohm_m2": 30.9}, "structure": {"cell": {"a": 3.864, "b": 13.215, "c": 9.978}, "sites": [["La", "4c", 0, 0.0961, 0.25], ["Y", "8f", 0, 0.355, 0.0699], ["Rh", "4a", 0, 0, 0], ["Rh", "4c", 0, 0.7555, 0.25]], "relaxed_in": "r²SCAN", "starting_structure": "a calculated one from the Alexandria database"}, "ground_state": {"method": "r²SCAN", "program": "dft", "energy_above_hull_meV_per_atom": 64, "magnetic_order": "none"}, "notes_on_the_results": {"notes": ["The plasma frequency is 3.62 eV along c, 3.02 along b and 2.47 along a, with a root mean square of 3.07. On their own k-mesh, these sums have 0.69 states per eV and atom at the Fermi level.", "The resistivity times λ is 15.8 × 10⁻¹⁶ Ω m² along c, 20.6 along b and 30.9 along a, with a harmonic mean of 20.8."]}, "run_times": {"this_property": ["r²SCAN single point with band energies, 5 runs (10 atoms, 160 k-points): from 10 s (bands at 320 k-points) to 50 s (bands at 168 k-points) on 16 vCPUs, summing to 2.1 min.", "BoltzTraP2, band interpolation and Boltzmann transport, 3 runs (10 atoms): from 2 s (6 bands, 66 irreducible k-points) to 4 s (7 bands, 396 irreducible k-points) on 4 vCPUs (AMD EPYC), summing to 9 s.", "Together these used 35 vCPU-minutes."]}}